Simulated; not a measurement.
{"formula": "C12H22N10O8", "space_group": "P-1", "property": "refractive index and optical absorption", "method": {"name": "r²SCAN+rVV10 by independent particles, moved to HSE06's gap, without excitons, local fields, phonons or spin–orbit coupling", "program": "dft", "known_error": "In our tests on three crystals of molecules or rare-gas atoms the refractive index was 6 to 9% too high, partly because their relaxed cells are denser than the measured ones."}, "notes": ["Local fields, which are strong in a molecule or a molecular ion, would lower the index most along its bonds, and can halve the birefringence, though they hardly changed a carbonate's.", "The onsets rest on HSE06's gap, which is too narrow in such crystals, and leave out excitons, which lower a real edge and so take back much of that error, or reverse it. In our two tests, that gap lay 0.3 and 0.4 eV above the measured edge of absorption.", "Coordinates of k are in the reciprocal axes of the conventional cell.", "The remaining notes are on the crystal's structure and ground state.", "In a crystal of molecules, the gap in r²SCAN+rVV10 was typically 35 to 45% narrower than by G₀W₀ in our tests."], "values": {"refractive_index_at_long_wavelengths": 1.76, "electronic_permittivity": 3.11, "refractive_index_at_589_nm": 1.84, "refractive_index_at_589_nm_by_polarisation": {"at 28° from b": 1.6, "along c": 1.74, "at 29° from a": 2.13}, "birefringence_at_long_wavelengths": 0.393, "birefringence_at_589_nm": 0.526, "abbe_number": 11, "onset_of_direct_absorption_at_1_per_μm_eV": 3.3, "onset_above_band_gap_eV": 0.33, "onset_of_direct_absorption_at_10_per_μm_eV": 3.5, "direct_absorption_at_589_nm_per_μm": 0, "efficiency_of_an_ideal_solar_cell_0.5_μm_thick_by_direct_absorption_percent": 2.0}, "structure": {"cell": {"a": 6.305, "b": 7.412, "c": 9.514, "alpha": 99.26, "beta": 92.37, "gamma": 91.96}, "sites": [["C", "2i", 0.0187, 0.2451, 0.1467], ["C", "2i", 0.1494, 0.2843, 0.2817], ["C", "2i", 0.1704, 0.8463, 0.8433], ["C", "2i", 0.2007, 0.8754, 0.6947], ["C", "2i", 0.214, 0.3548, 0.9482], ["C", "2i", 0.2618, 0.8739, 0.9833], ["H", "2i", -0.0075, 0.7362, 0.5259], ["H", "2i", 0.0974, 0.0665, 0.3907], ["H", "2i", 0.1658, 0.4286, 0.3274], ["H", "2i", 0.1534, 0.4367, 0.8714], ["H", "2i", 0.1752, 0.814, 0.2655], ["H", "2i", 0.2369, 1.016, 0.6803], ["H", "2i", 0.3063, 0.2273, 0.2759], ["H", "2i", 0.3117, 0.2489, 0.8942], ["H", "2i", 0.3094, 0.441, 0.0329], ["H", "2i", 0.3186, 0.7872, 0.642], ["H", "2i", 0.3389, 0.824, 0.3933], ["O", "2i", 0.1833, 0.4564, 0.6061], ["O", "2i", 0.1914, 0.8509, 0.3692], ["O", "2i", 0.4034, 0.2382, 0.5578], ["O", "2i", 0.4842, 0.4678, 0.7272], ["N", "2i", 0.0172, 0.1839, 0.3757], ["N", "2i", 0.0369, 0.2724, 0.0109], ["N", "2i", 0.1328, 0.7997, 0.0707], ["N", "2i", 0.3582, 0.3893, 0.6312], ["N", "2i", 0.4451, 0.9655, 0.0444]], "relaxed_in": "r²SCAN+rVV10", "starting_structure": "a measured one from the Crystallography Open Database"}, "ground_state": {"method": "r²SCAN+rVV10", "program": "dft", "energy_above_hull_meV_per_atom": 373, "magnetic_order": "none"}, "notes_on_the_results": {"notes": ["Every transition is moved up by 1.10 eV, which makes the least direct gap 3.26 eV, as in HSE06. The band gap in HSE06 is 2.97 eV, and without phonons nothing is absorbed between the two.", "The transition across r²SCAN+rVV10's least direct gap, at the zone-boundary point k = (0, 0, 0.5), is forbidden or nearly so: its Kane energy 2|p|²/m is under 0.01 eV. The first transition at that point whose mean Kane energy is 1 eV or more lies 0.34 eV higher.", "Some polarisation reaches 1 per μm at 3.28 eV, and at 3.64 eV all of them do, a spread of 0.36 eV. The first polarisation lies at 27° from a and the last at 44° from c, 85° apart.", "Up to 10 eV, the mean ε₂, smoothed by 0.1 eV, has peaks of 5.0 at 3.6 eV, 5.7 at 6.8 eV and 1.6 at 8.3 eV.", "Sunlight (AM1.5G) offers 2.0 mA/cm² above the band gap of 2.97 eV, of which a film 500 nm thick on a mirror, with no reflection at its front, absorbs 0.8 by direct transitions. With only the radiative loss of a perfect absorber with that gap, a film's efficiency would be 2.0%.", "The remaining notes are on the crystal's structure and ground state.", "Its volume ends 5% smaller than in the measured structure from which it began. The calculation leaves out thermal and zero-point expansion."]}, "run_times": {"this_property": ["HSE06 single point with band energies (52 atoms, 24 k-points, bands at 4 k-points): 31 s on 32 vCPUs (Intel Xeon).", "r²SCAN+rVV10 single point with independent-particle optics (52 atoms, 48 k-points, 199 bands, k·p interpolation between the k-points): 77 s on 16 vCPUs (Intel Xeon).", "r²SCAN+rVV10 single point with independent-particle optics (52 atoms, 48 k-points, 1 k-point for the optics, 66 empty bands): 44 s on 16 vCPUs (Intel Xeon).", "Together these used 49 vCPU-minutes."]}}